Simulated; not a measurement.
{"formula": "CaCu6Ga2", "space_group": "P4/mmm", "property": "relaxed structure and formation energy", "method": {"name": "r²SCAN", "program": "dft", "known_error": "On alloys and other crystals with few anions or none in our tests, it missed measured formation enthalpies by 0.05 eV per atom and volumes by 1.5% on average. Its competing phases and elements may have used any of our builds. Put on one zero, their energies agreed within 0.13 meV per atom in nine of ten, but about one magnetic run in fifty ended in another state."}, "notes": ["A learned potential took the relaxation's first steps, and DFT finished it. No distortion of lower symmetry was looked for, except any that an order of spins or orbitals brings, so the crystal may be unstable against one.", "The hull is built from a list of measured and predicted phases of these elements, in the same method. Most of those were relaxed by a learned potential and then loosely by DFT, which in a few left the potential's cell as it was.", "In our tests the cohesive energies of 22 transition metals missed by 0.4 eV per atom on average, and a compound carries its elements' errors in proportion.", "The states at the Fermi level are averaged over about 0.1 eV.", "A label such as Cu1 counts that element's sites, in the structure's order.", "The formation energy is relative to fcc Ca, fcc Cu and α-Ga.", "Our list of phases has no other structure of this formula, so none was compared."], "structure": {"cell": {"a": 4.09, "c": 7.961}, "sites": [["Ca", "1a", 0, 0, 0], ["Cu", "1b", 0, 0, 0.5], ["Cu", "1d", 0.5, 0.5, 0.5], ["Cu", "4i", 0, 0.5, 0.325], ["Ga", "2h", 0.5, 0.5, 0.1598]], "relaxed_in": "r²SCAN", "before_relaxation": {"source": "a calculated one from the Alexandria database", "space_group": "P4/mmm", "cell": {"a": 4.098, "c": 8.195}, "sites": [["Ca", "1a", 0, 0, 0], ["Cu", "1b", 0, 0, 0.5], ["Cu", "1d", 0.5, 0.5, 0.5], ["Cu", "4i", 0, 0.5, 0.3217], ["Ga", "2h", 0.5, 0.5, 0.1567]]}}, "values": {"formation_energy_eV_per_atom": -0.159, "energy_above_hull_meV_per_atom": 41, "cohesive_energy_eV_per_atom": 3.62, "band_gap_eV": 0.0, "states_at_fermi_level_per_eV_per_atom": 0.34, "unenhanced_sommerfeld_coefficient_mJ_per_K2_per_mol_of_atoms": 0.8, "density_g_per_cm3": 6.99, "volume_Å3_per_atom": 14.8, "magnetic_order": "none", "dimensions_of_bonding": 3, "is_polar": false, "nearest_neighbours_Å": {"Cu–Ga": 2.43, "Cu–Cu": 2.47, "Ca–Ga": 3.16}, "neighbours": {"Ca": "8 Ga at 3.16 Å and 8 Cu at 3.30 Å", "Cu1": "12 Cu (8 at 2.47 and 4 at 2.89 Å) [distorted cuboctahedron]", "Cu2": "12 Cu (8 at 2.47 and 4 at 2.89 Å) and 2 Ga at 2.71 Å", "Cu3": "2 Ga at 2.43 Å, 9 Cu (4 at 2.47, 1 at 2.79 and 4 at 2.89 Å) and 2 Ca at 3.30 Å", "Ga": "5 Cu (4 at 2.43 and 1 at 2.71 Å), 1 Ga at 2.55 Å and 4 Ca at 3.16 Å"}, "lowest_mixture_of_other_formulas": [{"formula": "Cu", "share_of_atoms": 0.667}, {"formula": "CaGa2", "space_group": "P6_3/mmc", "share_of_atoms": 0.333, "formation_energy_eV_per_atom": -0.601, "structure_is_from": "the Materials Project"}], "energy_above_that_mixture_meV_per_atom": 41}, "notes_on_the_results": {"notes": ["No lower state came from starting with parallel spins."]}, "run_times": {"relaxation_and_ground_state": ["The learned potential PET-MAD, first guess at the structure, which DFT may not use (9 atoms): 10 s on 4 vCPUs (AMD EPYC).", "r²SCAN single point, 5 runs (9 atoms): from 9 s (216 k-points, light settings) to 17 s (648 k-points) on 4 vCPUs (AMD EPYC), summing to 65 s.", "r²SCAN relaxation (9 atoms, 294 k-points, 4 steps): 21 s on 4 vCPUs (AMD EPYC).", "r²SCAN single point with band energies (9 atoms, 384 k-points, bands at 160 k-points): 13 s on 16 vCPUs (AMD EPYC).", "Together these used 9.9 vCPU-minutes."]}}